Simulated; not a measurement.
{"formula": "C19H10BrCl3O", "space_group": "P-1", "property": "orbital make-up of the electronic states", "method": {"name": "r²SCAN+rVV10, with Löwdin's projections of the states", "program": "our DFT code", "known_error": "In our tests on 61 crystals, our DFT code and VASP agreed within 0.05 eV on a centre and 1 point on a share nine times in ten, but another choice of orbitals often changes a share by 10 to 60% of itself, and typically moves a centre by 0.1 eV, or by 0.3 for an early metal's d and 0.7 for a metal's p."}, "notes": ["Our DFT code projects the states on free atoms' orbitals, made orthogonal by Löwdin's method, and our own script averages over energy, so counts and shares are approximate.", "A shell's centre is the mean energy of the middle 80% of its filled states, over all its element's atoms, and its marks are the means around their 10% and 90% points. Its count includes its share of the bonds, so a formally empty shell has one too.", "Energies are from the valence-band top, and states are counted down to −12 eV. A shell may have gaps between its marks, so its centre is a mean and needn't be a level. Weight in a distant band can pull a mark far out, and the centre too.", "The shares of the highest filled and the lowest empty state are means over any states that are degenerate with them. Those within 0.3 eV can differ, since a flatter band nearby can outweigh that state.", "The rest of the states lies in shells that aren't named, such as most elements' outer s, or in no orbital, as between the atoms.", "These states are calculated without spin–orbit coupling, which would split Br 4p.", "The remaining notes are on the crystal's structure and ground state.", "In a crystal of molecules, the gap in r²SCAN+rVV10 was typically 35 to 45% narrower than by G₀W₀ in our tests."], "caution": "Some of these results are doubtful; see the notes after them.", "structure": {"cell": {"a": 7.196, "b": 9.645, "c": 12.383, "alpha": 73.26, "beta": 91.62, "gamma": 87.51}, "sites": [["C", "2i", 0.0425, 0.0915, 0.3592], ["C", "2i", 0.0643, 0.1121, 0.7478], ["C", "2i", 0.1246, 0.9073, 0.2688], ["C", "2i", 0.1444, 0.9326, 0.6565], ["C", "2i", 0.1308, 0.7551, 0.9624], ["C", "2i", 0.1462, 0.8156, 0.0493], ["C", "2i", 0.1763, 1.0102, 0.3222], ["C", "2i", 0.2002, 0.0331, 0.7099], ["C", "2i", 0.1868, 0.5473, 0.8877], ["C", "2i", 0.1956, 0.6106, 0.9772], ["C", "2i", 0.2294, 0.7355, 0.1546], ["C", "2i", 0.2479, 0.4062, 0.903], ["C", "2i", 0.2598, 0.4554, 0.3739], ["C", "2i", 0.2715, 0.5258, 0.0851], ["C", "2i", 0.2715, 0.8128, 0.2402], ["C", "2i", 0.2888, 0.5912, 0.1738], ["C", "2i", 0.3156, 0.3225, 0.0109], ["C", "2i", 0.3282, 0.3788, 0.1004], ["C", "2i", 0.3652, 0.5041, 0.2856], ["H", "2i", 0.082, 0.1703, 0.4017], ["H", "2i", 0.106, 0.1918, 0.7886], ["H", "2i", 0.0694, 0.8176, 0.8811], ["H", "2i", 0.1029, 0.9281, 0.037], ["H", "2i", 0.1306, 0.6127, 0.8059], ["H", "2i", 0.2444, 0.3582, 0.8341], ["H", "2i", 0.3229, 1.0244, 0.3356], ["H", "2i", 0.346, 0.0515, 0.7206], ["H", "2i", 0.3828, 0.3116, 0.1821], ["H", "2i", 0.5134, 0.4751, 0.2975], ["O", "2i", 0.4279, 0.7986, 0.2851], ["Br", "2i", 0.3288, 0.827, 0.6016], ["Cl", "2i", 0.0214, 0.4883, 0.367], ["Cl", "2i", 0.3491, 0.3537, 0.5045], ["Cl", "2i", 0.3829, 0.1417, 0.0298]], "relaxed_in": "r²SCAN+rVV10", "starting_structure": "a measured one from the Crystallography Open Database"}, "values": {"filled_shells": {"C 2p": {"electrons_per_atom": 2.7, "centre_eV": -5.09, "lower_mark_eV": -9.7, "upper_mark_eV": -1.2}, "H 1s": {"electrons_per_atom": 0.7, "centre_eV": -6.12, "lower_mark_eV": -10.0, "upper_mark_eV": -3.4}, "O 2p": {"electrons_per_atom": 4.6, "centre_eV": -3.62, "lower_mark_eV": -7.0, "upper_mark_eV": -0.7}, "Br 4p": {"electrons_per_atom": 5.0, "centre_eV": -2.66, "lower_mark_eV": -5.9, "upper_mark_eV": -1.1}, "Cl 3p": {"electrons_per_atom": 5.0, "centre_eV": -3.57, "lower_mark_eV": -7.1, "upper_mark_eV": -1.8}}, "shares_within_0.3_eV_of_the_valence_band_top_percent": {"C 2p": 86, "Cl 3p": 11, "O 2p": 1, "H 1s": 1, "the rest": 1}, "shares_within_0.3_eV_of_the_conduction_band_bottom_percent": {"C 2p": 77, "O 2p": 16, "Br 4p": 1, "H 1s": 1, "Cl 3p": 1, "the rest": 4}, "shares_of_the_highest_filled_state_percent": {"C 2p": 87, "Cl 3p": 11, "H 1s": 1, "the rest": 1}, "shares_of_the_lowest_empty_state_percent": {"C 2p": 79, "O 2p": 15, "H 1s": 1, "Cl 3p": 1, "the rest": 5}}, "ground_state": {"method": "r²SCAN+rVV10", "program": "our DFT code", "energy_above_hull_meV_per_atom": 242, "magnetic_order": "none"}, "notes_on_the_results": {"notes": ["What a shell has below the lowest energy that is counted, as in the 2s bands of N, O and F, is left out, so its count can be short. That limit may run through a band here, so the marks and centres of H 1s may depend on it.", "The remaining notes are on the crystal's structure and ground state.", "Its volume ends 9% smaller than in the measured structure from which it began. The calculation leaves out thermal and zero-point expansion."]}, "run_times": {"this_property": ["Our DFT code, r²SCAN+rVV10 single point with density of states (68 atoms, 36 k-points, 240-point k-mesh for the density of states): 3.0 min on 16 vCPUs (AMD EPYC)."]}}